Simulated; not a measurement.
{"formula": "Ce3FeInS7", "space_group": "P6_3", "property": "Bader charges", "method": {"name": "r²SCAN, with Bader's analysis of the density", "program": "our DFT code", "known_error": "In our tests on over 100 crystals, our DFT code's and VASP's mean charges of an element differed by 0.01 e in the median, and by about 0.3 e at most, in perchlorates, where our DFT code's match a calculation with all the electrons."}, "notes": ["Sites are numbered by element in the order of the structure's list, and are given only where an element's atoms differ by 0.05 e or more.", "A Bader charge is not an oxidation state: in a salt it's usually smaller, and in an alloy it also counts how the atoms share the space.", "Our own script averages the atoms' charges, and gives any maximum of the density on a bond between two like atoms of a non-metal or metalloid to those atoms.", "The remaining notes are on the crystal's structure and ground state.", "r²SCAN leaves the 4f electron of trivalent Ce at the Fermi level, which can make an insulator a metal. A partly filled 4f shell has several states in r²SCAN, and a calculation can end in one that is up to 0.1 eV per atom above the lowest.", "Beside the open 4f shell of trivalent Ce, Eu or Yb, the gap in r²SCAN usually opens at the 4f levels, and was 4 to 8 times too narrow in our tests on five oxides.", "r²SCAN can choose the wrong magnetic order, or give one to a crystal that really has none."], "caution": "The crystal's structure or ground state is in some doubt; see the notes after the results.", "structure": {"cell": {"a": 10.053, "c": 6.337}, "sites": [["Ce", "6c", 0.1499, 0.3733, 0], ["Fe", "2a", 0, 0, 0.3177], ["In", "2b", "1/3", "2/3", 0.4296], ["S", "2b", "1/3", "2/3", 0.8092], ["S", "6c", 0.081, 0.5671, 0.2602], ["S", "6c", 0.0962, 0.2287, 0.5794]], "relaxed_in": "r²SCAN", "starting_structure": "a measured one from the Crystallography Open Database"}, "values": {"mean_charges_e": {"Ce": 1.92, "Fe": 1.07, "In": 1.33, "S": -1.16}, "charges_of_unlike_sites_e": {"S1": -1.12, "S2": -1.12, "S3": -1.22}, "mean_basin_volumes_Å3": {"Ce": 20.1, "Fe": 11.1, "In": 17.2, "S": 27.0}}, "ground_state": {"method": "r²SCAN", "program": "our DFT code", "energy_above_hull_meV_per_atom": 20, "magnetic_order": "ferrimagnetic", "kind_of_order_is_decided_in_this_method": false}, "notes_on_the_results": {"notes": ["The remaining notes are on the crystal's structure and ground state.", "One compound that might be among its lowest competing phases, Ce₃InS₆ (structure by analogy, space group Pnnm, with 40 atoms in its primitive cell), went uncalculated, so the energy above the hull may be too low.", "The magnetic order is undecided, since the runs disagree on how the lowest states rank.", "In its magnetic order, a distortion strains the crystal by up to 0.4% and shifts atoms by up to 0.04 Å, which is averaged out in the structure that is given."]}, "run_times": {"this_property": ["Our DFT code, r²SCAN single point with Bader charges (24 atoms, 80 k-points, spin-polarised): 74 min on 16 vCPUs (AMD EPYC)."]}}